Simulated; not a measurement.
{"material": "amorphous Hf₆₂Y₂₀Mg₁₈ oxynitride with 30% N", "nominal_atomic_percent": {"Hf": 24.84, "Mg": 7.21, "N": 17.98, "O": 41.95, "Y": 8.01}, "how_its_cells_were_made": "The learned potential PET-MAD-S 1.6 cooled 6 melts of about 100 atoms (starting temperature 4500 K) at 98 to 99 K/ps, with its pressure corrected to DFT's, to 45% of their starting temperature, and then to 300 K in a few ps. VASP, in r²SCAN+rVV10 without spin, then relaxed each glass's atoms and volume at 0 K. Springs kept the hot anions from pairing. So fast a quench leaves more disorder than a real glass has, and the composition may really crystallise or unmix.", "cell": "Number 4 of 6. One cell's values scatter about the glass's.", "atoms_in_the_cell": {"Hf": 25, "Mg": 8, "N": 18, "O": 43, "Y": 8}, "structure": {"method": "A learned potential's quench, last relaxed in r²SCAN+rVV10 by our DFT code.", "cubic_cell_side_angstrom": 10.95, "positions_angstrom": {"Hf": [[2.8, 6.88, 4.25], [10.48, 6.37, 8.07], [3.54, 1.35, 7.24], [1.07, 3.65, 5.93], [1.0, 1.05, 8.89], [6.09, 10.0, 0.32], [9.69, 0.9, 6.43], [5.35, 1.47, 3.02], [4.36, 6.9, 10.45], [1.82, 4.12, 9.84], [2.64, 6.43, 7.43], [2.91, 9.58, 2.04], [9.35, 10.04, 9.09], [4.24, 4.11, 5.53], [5.89, 7.41, 2.93], [10.68, 0.32, 0.76], [7.35, 7.26, 9.31], [7.01, 2.48, 0.62], [10.72, 9.38, 3.42], [3.98, 4.5, 1.99], [0.89, 6.81, 1.59], [6.51, 1.2, 7.98], [0.68, 3.56, 1.85], [9.31, 2.58, 3.53], [1.35, 8.24, 9.78]], "Mg": [[9.72, 5.34, 0.06], [7.59, 10.51, 2.96], [4.95, 4.35, 8.65], [5.67, 6.54, 6.0], [6.76, 4.3, 3.77], [8.69, 8.51, 1.01], [6.96, 5.54, 0.78], [4.25, 9.77, 8.87]], "N": [[5.2, 2.65, 7.37], [5.01, 6.22, 1.37], [1.43, 8.16, 3.34], [6.79, 8.85, 1.89], [9.93, 0.87, 9.88], [2.43, 10.69, 8.29], [0.49, 2.99, 3.97], [4.73, 3.42, 3.59], [0.98, 7.76, 7.78], [2.75, 2.62, 5.8], [2.26, 5.38, 5.56], [0.46, 6.52, 10.34], [10.94, 2.3, 7.26], [2.5, 3.57, 0.82], [3.6, 0.57, 2.57], [10.58, 5.21, 2.03], [2.6, 2.46, 8.96], [6.49, 0.68, 1.45]], "O": [[3.36, 5.41, 9.48], [2.35, 5.64, 2.59], [6.17, 0.2, 4.28], [8.3, 6.79, 0.04], [3.3, 7.94, 8.97], [5.18, 3.19, 0.72], [5.17, 10.72, 7.19], [5.67, 8.34, 9.78], [7.85, 9.44, 10.27], [9.31, 8.44, 4.52], [9.37, 10.27, 2.04], [5.3, 0.43, 9.64], [1.52, 0.76, 10.9], [7.42, 2.79, 2.69], [6.39, 8.1, 5.0], [10.74, 10.49, 7.62], [9.62, 6.23, 6.2], [8.98, 5.1, 8.73], [3.27, 7.96, 6.03], [10.78, 9.4, 10.53], [7.06, 6.8, 7.34], [8.2, 4.04, 0.29], [0.26, 10.69, 5.0], [6.31, 4.66, 5.6], [6.0, 5.73, 9.77], [4.03, 9.93, 0.37], [8.22, 2.29, 7.18], [10.13, 7.79, 2.09], [7.39, 5.98, 2.88], [7.3, 2.04, 9.64], [4.65, 6.06, 4.26], [8.79, 4.2, 4.57], [4.12, 8.56, 3.31], [8.15, 10.57, 7.39], [9.14, 8.01, 8.4], [4.44, 5.52, 7.14], [2.48, 7.91, 0.62], [1.08, 4.97, 7.89], [1.08, 10.61, 2.31], [8.9, 0.99, 4.54], [10.95, 3.66, 10.57], [3.05, 10.93, 5.57], [10.18, 2.06, 1.72]], "Y": [[1.93, 1.11, 4.08], [4.83, 9.74, 5.22], [1.55, 9.57, 6.54], [9.42, 6.24, 3.73], [9.27, 2.92, 9.25], [3.61, 1.42, 0.03], [8.23, 8.38, 6.31], [8.1, 4.56, 6.65]]}}, "density": {"method": "The volume that VASP's r²SCAN+rVV10 gave after the learned potential's quench.", "known_error": "It was 4% from the measured density (root mean square) in 45 oxide glasses and dense films.", "g_per_cm3": 7.98}, "thermal_conductivity": {"method": "Calculated by the harmonic theory of Allen and Feldman, in r²SCAN+rVV10 without spin, by our plane-wave PAW DFT code. That relaxed the cell's atoms again at its volume, to 0.003 eV/Å, and found its force constants by perturbation theory, at 500 eV and Γ. They were interpolated to 4×4×4 wavevectors, with the long-ranged forces of the Born charges. A mode's diffusivity sums its couplings to the others by the heat flux, and we gave that sum's delta function a Gaussian's standard deviation of 1.1 meV, which is four spacings of the lower half of the modes. The modes have Bose–Einstein statistics, and the structure is frozen at every temperature. Anharmonicity, the long free paths of sound waves, any electrons' heat and a film's interfaces are left out.", "known_error": "It usually reads low, and it failed its check on films. For about 55 bulk oxide glasses at room temperature, it gave a median 0.8 of the measured value, and 0.65 to 1.1 for eight in ten. About a quarter of those were measured as diffusivities, which we multiplied by our own heat capacities. For 19 oxide and nitride films the median was 0.8 too, but that range was 0.5 to 1.6, and it predicted the changes between one laboratory's films no better than assuming none. In–Zn and In–Ga–Zn oxides read 0.45 to 0.75, and no oxide of Hf or Zr could be checked. Other temperatures are nearly unchecked, and the cold values can be much lower still, as Si₃N₄'s was at 100 K.", "cautions": ["Some of these results are doubtful; see the notes after them."], "at_300_k_w_per_m_k": 0.809, "along_x_y_and_z_at_300_k_w_per_m_k": [0.845, 0.747, 0.834], "by_temperature_w_per_m_k": {"100 K": 0.401, "150 K": 0.554, "200 K": 0.669, "250 K": 0.751, "300 K": 0.809, "400 K": 0.88, "500 K": 0.919, "600 K": 0.943}, "notes_on_the_results": {"cautions": ["In this cell, the Bragg reflections are near or over our limit for a glass, so there may be some crystalline order."]}}, "dielectric_response": {"method": "Perturbation theory in r²SCAN+rVV10 by our DFT code, on a shifted 2×2×2 mesh, with the ions' part from the harmonic modes at Γ. One soft mode can dominate that part in a cell.", "known_error": "These weren't themselves checked against measurements. In 356 oxide cells both constants were a median 2% above those of a method in VASP, whose static constant erred by about 25% against measured oxides. That one was 1.6 to 1.8 times too high for five of nine films with much La or Zr, and only 0.4 to 0.6 of the four highest measured constants, those of Nb₂O₅, SrTa₂O₆, LaLuO₃ and a bismuth borate.", "electronic_dielectric_constant": 4.85, "static_dielectric_constant": 20.2, "mean_born_charges_e": {"Hf": 4.62, "Mg": 2.17, "N": -3.05, "O": -2.53, "Y": 3.87}}, "run_times": ["r²SCAN+rVV10 relaxation, perturbation theory with a field and Allen–Feldman sums in our DFT code (102 atoms): 785 s on 16 vCPUs (AMD EPYC)."]}